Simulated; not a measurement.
{"formula": "Y5AgGa2", "space_group": "I4/mcm", "property": "electric field gradients and quadrupole couplings", "method": {"name": "r²SCAN", "program": "dft", "known_error": "In our tests on 74 crystals, 83 quadrupole couplings of various elements lay typically 10% from the measured ones, and within 25% four times in five, though small ones can be far off."}, "notes": ["The gradients are for atoms at rest. Vzz is the tensor's principal value of largest size. A coupling is the size of eQVzz/h, for the isotope's tabulated quadrupole moment Q (Stone, IAEA, INDC(NDS)-0833, 2021). A site's number counts its element's sites in the structure's order."], "caution": "Some of these results are doubtful; see the notes after them.", "values": {"sites": {"Y1": {"Vzz_1e21_V_per_m2": 10.5, "asymmetry": 0.0}, "Y2": {"Vzz_1e21_V_per_m2": 1.29, "asymmetry": 0.16}, "Ag": {"Vzz_1e21_V_per_m2": -3.77, "asymmetry": 0.0}, "Ga": {"Vzz_1e21_V_per_m2": 3.82, "asymmetry": 0.69, "Vzz_axis": "at right angles to c (towards a neighbouring Ga)", "isotope": "69Ga", "quadrupole_coupling_size_MHz": 15.8, "highest_NQR_line_MHz": 8.49}}}, "structure": {"cell": {"a": 7.564, "c": 14.698}, "sites": [["Y", "4c", 0, 0, 0], ["Y", "16l", 0.1701, 0.6701, 0.1449], ["Ag", "4a", 0, 0, 0.25], ["Ga", "8h", 0.3789, 0.8789, 0]], "relaxed_in": "r²SCAN", "starting_structure": "a calculated one from the Alexandria database"}, "ground_state": {"method": "r²SCAN", "program": "dft", "energy_above_hull_meV_per_atom": 24, "magnetic_order": "none"}, "notes_on_the_results": {"notes": ["By Löwdin's projections, Ga's p orbital along the axis of Vzz holds 0.80 electrons, and the two across it 0.98 each on average. These counts move charge from anions to cations, so they compare only between sites with like neighbours, and to about 0.03 electron. In our tests an imbalance of under 0.2 electron followed the gradient poorly.", "At Y1, Y2 and Ag, a coarser mesh of k-points may change the gradient by up to a quarter, or by 0.04 × 10²¹ V/m² where it is small."]}, "run_times": {"this_property": ["r²SCAN single point with electric field gradients, 2 runs (16 atoms): 11 s (432 k-points) and 19 s (245 k-points) on 16 vCPUs.", "r²SCAN single point (16 atoms, 245 k-points): 10 s on 16 vCPUs (AMD EPYC).", "Together these used 11 vCPU-minutes."]}}